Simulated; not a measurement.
{"formula": "LiN3", "space_group": "C2/m", "property": "the elastic constants, and the bulk, shear and Young's moduli", "method": {"name": "small strains, starting from the crystal as relaxed in r²SCAN+D3", "program": "our DFT code", "run_in": "r²SCAN+D3", "as_run": ["Our DFT code strained the relaxed crystal, in r²SCAN+D3."], "by_quantity": ["bulk modulus: r²SCAN+D3, Hill's mean"], "in_general": "The cell is strained slightly along each independent direction, its atoms are relaxed, and the elastic constants are read from the stresses, in the ground state's own method and magnetic order. The moduli are Hill's means for a dense polycrystal at 0 K. They say how a perfect crystal gives at first, and nothing of when it yields or breaks. Our DFT code, VASP or ABINIT gives the forces and stresses, and our own scripts fit the constants to them. Outside our DFT code they also relax the atoms, and they correct VASP's stress for its cutoff."}, "notes": ["Our DFT code strained the relaxed crystal, in r²SCAN+D3."], "caution": "Some of these results are doubtful; see the notes after them.", "structure": {"cell": {"a": 5.488, "b": 3.268, "c": 4.827, "beta": 104.59}, "sites": [["Li", "2a", 0, 0, 0], ["N", "2d", 0, 0.5, 0.5], ["N", "4i", 0.3836, 0, 0.2607]], "relaxed_in": "r²SCAN+D3", "starting_structure": "a calculated one from the Materials Project"}, "values": {"bulk_modulus_in_GPa": 42, "shear_modulus_in_GPa": 20, "Young's_modulus_in_GPa": 51}, "notes_on_the_results": {"notes": ["Elastic constants in GPa (atoms relaxed under strains of about 1%, x along a and y in the plane of a and b): C₁₁ = 78.8, C₁₂ = 21.8, C₁₃ = 17.3, C₂₂ = 62.4, C₂₃ = 21.4, C₃₃ = 156, C₄₄ = 4.9, C₅₅ = 27.5, C₆₆ = 24.2, C₁₅ = 11.7, C₂₅ = 1.8, C₃₅ = 31.3, C₄₆ = −4.1.", "A polycrystal, by Hill's mean: bulk modulus 41.7 GPa, shear modulus 19.8 GPa, Young's modulus 51.3 GPa, Poisson's ratio 0.29. The crystal is so anisotropic that the mean is only a rough guide, since Reuss's and Voigt's bounds put the shear modulus between 12.5 and 27.1 GPa."]}, "run_times": {"this_calculation": ["Our DFT code, r²SCAN+D3 relaxation in a fixed cell for the elastic constants, 9 runs (4 atoms, 405 k-points): from 4 s (1 step) to 8 s (4 steps) on 4 vCPUs (AMD EPYC), summing to 56 s."]}}